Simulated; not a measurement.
{"formula": "BaMnPuO6", "space_group": "P-31c", "property": "refractive index and optical absorption", "method": {"name": "r²SCAN by independent particles, moved to HSE06's gap, without excitons, local fields, phonons or spin–orbit coupling", "program": "dft", "known_error": "We have no test on magnets, and in our tests on 54 other crystals with direct gaps over 1.2 eV, it missed the refractive index measured below the gap by 3% on average."}, "notes": ["Spin–orbit coupling, which is left out, splits a partly filled f shell, and may change the gap and this spectrum markedly.", "The onsets share the error of HSE06's gap. We have no test on such magnets, and in our tests on four magnetic dioxides of actinides HSE06 missed the measured gap by 0.3 eV on average.", "The remaining notes are on the crystal's structure and ground state.", "A partly filled 5f shell has several states in r²SCAN, and a calculation can end in one that is up to 0.1 eV per atom above the lowest, with another gap and another ranking of the magnetic orders.", "r²SCAN puts the filled 5f levels of plutonium too high and the empty ones too low, so the real gap may be much wider than r²SCAN's, as it was by 1.5 to 2 eV in our tests of three dioxides.", "r²SCAN can choose the wrong magnetic order, or give one to a crystal that really has none."], "caution": "Some of these results are doubtful; see the notes after them.", "structure": {"cell": {"a": 5.296, "c": 11.513}, "sites": [["Ba", "2b", 0, 0, 0], ["Mn", "2c", "1/3", "2/3", 0.25], ["Pu", "2d", "2/3", "1/3", 0.25], ["O", "12i", 0.0217, 0.3877, 0.1561]], "relaxed_in": "r²SCAN", "starting_structure": "a calculated one from the Alexandria database"}, "values": {"refractive_index_at_long_wavelengths": 2.15, "electronic_permittivity": 4.63, "refractive_index_at_589_nm": 2.26, "refractive_index_at_589_nm_by_polarisation": {"across c": 2.35, "along c": 2.06}, "birefringence_at_long_wavelengths": 0.249, "birefringence_at_589_nm": 0.314, "abbe_number": null, "onset_of_direct_absorption_at_1_per_μm_eV": 2.64, "onset_above_band_gap_eV": 0.02, "onset_of_direct_absorption_at_10_per_μm_eV": 3.28, "direct_absorption_at_589_nm_per_μm": 0, "efficiency_of_an_ideal_solar_cell_0.5_μm_thick_by_direct_absorption_percent": 7.5}, "ground_state": {"method": "r²SCAN", "program": "dft", "energy_above_hull_meV_per_atom": 72, "magnetic_order": "ferromagnetic", "kind_of_order_is_decided_in_this_method": false}, "notes_on_the_results": {"notes": ["Every transition is moved up by 1.69 eV, which makes the least direct gap 2.62 eV, as in HSE06. That is also its band gap.", "The transition across r²SCAN's least direct gap, at M, is forbidden or nearly so: its Kane energy 2|p|²/m is under 0.01 eV. The first transition at that point whose mean Kane energy is 1 eV or more lies 2.92 eV higher.", "Some polarisation reaches 1 per μm at 2.62 eV, and at 2.70 eV all of them do, a spread of 0.08 eV. By axis, it is first reached at 2.63 eV across c and 2.70 eV along c.", "Up to 10 eV, the mean ε₂, smoothed by 0.1 eV, has 6 peaks, of which the lowest in energy and the most prominent are 0.62 at 2.8 eV, 6.2 at 6.3 eV, 3.9 at 8.0 eV and 3.9 at 8.6 eV.", "The mean index rises by 0.1373 from 656 to 486 nm, for an Abbe number of 9.2, which doesn't count, since the crystal absorbs at or near those wavelengths.", "Sunlight (AM1.5G) offers 4.9 mA/cm² above the band gap of 2.62 eV, of which a film 500 nm thick on a mirror, with no reflection at its front, absorbs 3.5. With only the radiative loss of a perfect absorber with that gap, a film's efficiency would be 7.5%. That is as uncertain as the absorption near the edge.", "The shift exceeds the gap that it corrects, so the strength of the absorption near the edge is uncertain. Where that absorption is strong, the index is uncertain too, even at long wavelengths. In a magnet one shift for all transitions is crude, and those within an ion's own shell, which colour many such crystals, are missing. Its magnetic order, with its orbitals, has less symmetry than the given structure, and so adds to any difference between polarisations. Domains, or warmth, would average that part out. With Pu, spin–orbit coupling could lower the edge by anything from almost nothing to about 1.2 eV, and no value from this spectrum is corrected for that. If p, d or f levels of Pu form a band edge, spin–orbit coupling mixes them, which can brighten a weak or forbidden transition, though not one that parity forbids, and can shrink the spread between polarisations. r²SCAN misplaces the f levels of Pu, so the transitions from or to them are unreliable.", "The order of its spins splits polarisations that the given structure makes alike, so the spread of the onsets is unsure, and the birefringence may owe something to that order.", "The remaining notes are on the crystal's structure and ground state.", "The ground state's moments on plutonium are the spins alone, without the orbital moments that spin–orbit coupling brings. The real moments on plutonium, and their order, may be quite different, or they may vanish.", "The magnetic order is undecided, since the lowest states are too close to rank with confidence.", "A distortion to a lower symmetry strains the crystal by up to 0.4% and shifts atoms by up to 0.06 Å, which is averaged out in the structure that is given."]}, "run_times": {"this_property": ["HSE06 single point with band energies, 2 runs (18 atoms, 30 k-points, bands at 5 k-points, spin-polarised): 6.8 to 8.0 min each on 16 vCPUs (Intel Xeon).", "PBEsol+U single point, 2 runs (18 atoms, 12 k-points, spin-polarised): 32 to 85 s each on 4 vCPUs (Intel Xeon).", "PBEsol+U search for the lowest filling of the orbitals (18 atoms, 12 k-points, spin-polarised, light settings): 2.3 min on 4 vCPUs (Intel Xeon).", "r²SCAN single point with independent-particle optics, 2 runs (18 atoms, 147 k-points, spin-polarised): 2.4 min (1 k-point for the optics, 68 empty bands) and 16 min (103 empty bands, k·p interpolation between the k-points) on 16 vCPUs (Intel Xeon).", "Together these used 9.3 vCPU-hours."]}}